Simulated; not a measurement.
{"formula": "PrBiCu2O2S2", "space_group": "P4mm", "property": "effective masses", "method": {"name": "r²SCAN without spin–orbit coupling or phonons, as the bare bands' conductivity masses, averaged over each edge's carriers at 300 K", "program": "Our DFT code and BoltzTraP2 26.3.1", "known_error": "We have no test with 4f electrons in the core, and in our tests on two lead chalcogenides, of whose gaps spin–orbit coupling takes much, masses without it were about four times the measured ones or more."}, "notes": ["A carrier's mass is the harmonic mean over directions.", "The distance to the next band is the least at one k-point, among the states within 0.1 eV of the edge.", "Spin–orbit coupling on its heavy atoms can change the masses markedly.", "Real 4f levels, which are left out, can lie within the gap, and then take the place of a band edge.", "The remaining notes are on the crystal's structure and ground state.", "Pr is calculated as trivalent, with its 4f electrons held in the core, so their moment and levels are left out. Its PAW file is pslibrary's, regenerated with an added f projector that was set by agreement with VASP.", "Pr's filled 4f level can really lie above the anions' bands, and narrow the gap greatly.", "The ground state's band edges weren't searched for again with spin–orbit coupling, so its gap with that may be too wide. The ground state's two gaps alone don't show whether spin–orbit coupling has inverted the bands.", "r²SCAN puts Cu's and Ag's filled d levels too high, so such a compound's gap is typically 0.6 to 1.1 eV too narrow, and can close.", "With spin–orbit coupling a gap in r²SCAN is usually too narrow, unless the bands are inverted, so it needn't be nearer the real one than the gap without.", "The ground state's values with spin–orbit coupling are our DFT code's without it, plus the changes that VASP finds in r²SCAN, since our DFT code can't add it with our PAW files that hold 4f electrons in the core."], "caution": "Some of these results are doubtful; see the notes after them.", "values": {"electron_mass_mₑ": 0.31, "electron_masses_by_direction_mₑ": {"in the ab plane": 0.23, "along c": 0.86}, "electron_density_of_states_mass_mₑ": 0.35, "effective_density_of_conduction_states_at_300_K_per_cm3": 5.1e+18, "conduction_bottom_at": "Z", "distance_to_the_next_conduction_band_eV": 1.48, "hole_mass_mₑ": 2.5, "hole_masses_by_direction_mₑ": {"in the ab plane": 1.7, "along c": 38}, "hole_density_of_states_mass_mₑ": 6.4, "effective_density_of_valence_states_at_300_K_per_cm3": 4.1e+20, "valence_top_at": "Γ", "distance_to_the_next_valence_band_eV": 0.0}, "structure": {"cell": {"a": 3.905, "c": 8.579}, "sites": [["Pr", "1a", 0, 0, 0], ["Bi", "1b", 0.5, 0.5, 0.2956], ["Cu", "2c", 0.5, 0, 0.6586], ["O", "2c", 0.5, 0, 0.1601], ["S", "1a", 0, 0, 0.5081], ["S", "1b", 0.5, 0.5, 0.8331]], "relaxed_in": "r²SCAN", "starting_structure": "a calculated one from the Open Quantum Materials Database"}, "ground_state": {"method": "r²SCAN", "program": "our DFT code", "energy_above_hull_meV_per_atom": 0, "magnetic_order_without_4f_moments": "none"}, "notes_on_the_results": {"notes": ["Two bands meet at the valence top, to within 5 meV.", "Spin–orbit coupling, which is left out, may take much of so narrow a gap or invert it, which would make these masses false."]}, "run_times": {"this_property": ["Our DFT code, r²SCAN single point with band energies, 3 runs (8 atoms, 192 k-points): from 24 s (bands at 83 k-points) to 37 s (bands at 151 k-points) on 4 vCPUs (Intel Xeon), summing to 89 s.", "Our DFT code, r²SCAN single point with band energies, 3 runs (8 atoms, 192 k-points): from 5 s (bands at 246 k-points) to 21 s (bands at 320 k-points) on 16 vCPUs, summing to 41 s.", "BoltzTraP2, band interpolation and Boltzmann transport (8 atoms, 4 bands, 506 irreducible k-points): 23 s on 4 vCPUs (Intel Xeon).", "Together these used 18 vCPU-minutes."]}}